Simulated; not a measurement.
{"formula": "CsLaHgTe3", "space_group": "Cmcm", "property": "relaxed structure and formation energy", "method": {"name": "r²SCAN+rVV10", "program": "dft"}, "notes": ["A learned potential took the relaxation's first steps, and DFT finished it. No distortion of lower symmetry was looked for, except any that an order of spins or orbitals brings, so the crystal may be unstable against one.", "The values with spin–orbit coupling rest on a further run, with no atom moved. All the others leave it out.", "The hull is built from a list of measured and predicted phases of these elements, in the same method. Most of those were relaxed by a learned potential and then loosely by DFT, which in a few left the potential's cell as it was.", "A label such as Te1 counts that element's sites, in the structure's order.", "Our list of phases has no other structure of this formula, so none was compared.", "The gap in r²SCAN+rVV10 is typically 20 to 30% too narrow, by our tests.", "With spin–orbit coupling a gap in r²SCAN+rVV10 is usually too narrow, so it needn't be nearer the real one than the gap without."], "values": {"formation_energy_eV_per_atom": -1.264, "energy_above_hull_meV_per_atom": 0, "cohesive_energy_eV_per_atom": 3.47, "band_gap_eV": 1.43, "gap_is_direct": true, "least_direct_gap_eV": 1.43, "density_g_per_cm3": 6.09, "volume_Å3_per_atom": 38.89, "magnetic_order": "none", "formation_energy_with_spin_orbit_eV_per_atom": -1.269, "band_gap_with_spin_orbit_eV": 1.23, "least_direct_gap_with_spin_orbit_eV": 1.23, "dimensions_of_bonding": 3, "is_polar": false, "nearest_neighbours_Å": {"Hg–Te": 2.81, "La–Te": 3.22, "Cs–Te": 3.81}, "neighbours": {"Cs": "8 Te (2 at 3.81, 4 at 3.89 and 2 at 4.15 Å)", "La": "6 Te (2 at 3.22 and 4 at 3.24 Å) [LaTe₆ octahedron]", "Hg": "4 Te (2 at 2.81 and 2 at 2.94 Å) [HgTe₄ tetrahedron, angles 104 to 117°]", "Te1": "2 Hg at 2.94 Å, 2 La at 3.22 Å and 2 Cs at 3.81 Å", "Te2": "1 Hg at 2.81 Å, 2 La at 3.24 Å and 3 Cs (2 at 3.89 and 1 at 4.15 Å)"}, "shortest_distances_of_other_pairs_Å": {"La–Hg": 3.88}, "lowest_mixture_of_other_formulas": [{"formula": "Cs2Hg3Te4", "space_group": "Ibam", "share_of_atoms": 0.409, "formation_energy_eV_per_atom": -0.629, "structure_is_by_analogy": true}, {"formula": "CsLaTe2", "space_group": "R-3m", "share_of_atoms": 0.303, "formation_energy_eV_per_atom": -1.759, "structure_is_by_analogy": true}, {"formula": "La6Te11", "space_group": "C222", "share_of_atoms": 0.258, "formation_energy_eV_per_atom": -1.717, "structure_is_from": "our own calculations"}, {"formula": "Hg", "share_of_atoms": 0.03}], "energy_above_that_mixture_meV_per_atom": -32}, "structure": {"cell": {"a": 4.643, "b": 16.595, "c": 12.112}, "sites": [["Cs", "4c", 0, 0.252, 0.25], ["La", "4a", 0, 0, 0], ["Hg", "4c", 0, 0.5428, 0.25], ["Te", "4c", 0, 0.9339, 0.25], ["Te", "8f", 0, 0.3691, 0.5523]], "relaxed_in": "r²SCAN+rVV10", "before_relaxation": {"source": "a calculated one from the Open Quantum Materials Database", "space_group": "Cmcm", "cell": {"a": 4.668, "b": 17.159, "c": 12.152}, "sites": [["Cs", "4c", 0, 0.2495, 0.25], ["La", "4a", 0, 0, 0], ["Hg", "4c", 0, 0.5381, 0.25], ["Te", "4c", 0, 0.9316, 0.25], ["Te", "8f", 0, 0.3737, 0.5525]]}}, "notes_on_the_results": {"notes": ["Through its 6 Te, La shares edges with 2 La and 4 Hg, and corners with 2 La (La–Te–La 140°). Through its 4 Te, Hg shares edges with 4 La, and corners with 2 Hg (Hg–Te–Hg 104°). That count leaves out Cs.", "The formation energy is relative to bcc Cs, double hcp La, solid Hg and trigonal Te.", "No moments survive from a start with parallel spins.", "The band gap is direct, at Γ."], "on_the_method": {"known_error": "On compounds with a large volume per atom in our tests, it missed measured formation enthalpies by 0.06 eV per atom and volumes by 1.7% on average. Its competing phases and elements may have used any of our builds. Put on one zero, their energies agreed within 0.13 meV per atom in nine of ten, but about one magnetic run in fifty ended in another state."}}, "run_times": {"relaxation_and_ground_state": ["The learned potential PET-MAD, first guess at the structure, which DFT may not use (12 atoms): 13 s on 4 vCPUs (AMD EPYC).", "r²SCAN+rVV10 single point, 2 runs (12 atoms): 17 s (20 k-points) and 24 s (24 k-points, spin-polarised) on 4 vCPUs (Intel Xeon).", "r²SCAN+rVV10 relaxation, 2 runs (12 atoms): 14 s (96 k-points, 2 steps) and 21 s (24 k-points, 7 steps) on 16 vCPUs (Intel Xeon).", "r²SCAN+rVV10 single point with band energies (12 atoms, 24 k-points, bands at 48 k-points): 19 s on 16 vCPUs (Intel Xeon).", "r²SCAN+rVV10 single point with band energies (12 atoms, 24 k-points, bands at 4 k-points): 12 s on 4 vCPUs (Intel Xeon).", "r²SCAN+rVV10+SOC single point with band energies, 2 runs (12 atoms, 20 k-points): 23 s (bands at 7 k-points) and 47 s (with a search for the band edges over many further k-points) on 16 vCPUs (Intel Xeon).", "Together these used 37 vCPU-minutes."]}}